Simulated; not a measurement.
{"formula": "BaDy2PdO5", "space_group": "P4/mbm", "property": "orbital make-up of the electronic states", "method": {"name": "r²SCAN, with Löwdin's projections of the states", "program": "our DFT code", "known_error": "In our tests on 61 crystals, our DFT code and VASP agreed within 0.05 eV on a centre and 1 point on a share nine times in ten, but another choice of orbitals often changes a share by 10 to 60% of itself, and typically moves a centre by 0.1 eV, or by 0.3 for an early metal's d and 0.7 for a metal's p."}, "notes": ["Our DFT code projects the states on free atoms' orbitals, made orthogonal by Löwdin's method, and our own script averages over energy, so counts and shares are approximate.", "A shell's centre is the mean energy of the middle 80% of its filled states, over all its element's atoms, and its marks are the means around their 10% and 90% points. Its count includes its share of the bonds, so a formally empty shell has one too.", "What a shell has below the lowest energy that is counted, as in the 2s bands of N, O and F, is left out, so its count can be short.", "Energies are from the valence-band top, and states are counted down to −12 eV, or −17 for Ba 5p. A shell may have gaps between its marks, so its centre is a mean and needn't be a level. Weight in a distant band can pull a mark far out, and the centre too.", "The shares of the highest filled and the lowest empty state are means over any states that are degenerate with them. Those within 0.3 eV can differ, since a flatter band nearby can outweigh that state.", "The rest of the states lies in shells that aren't named, such as most elements' outer s, or in no orbital, as between the atoms. Most metals' empty p shells aren't projected on, so their neighbours' counts and shares take in part of that weight.", "The empty d shell of Ba is projected on for the shares, and not for the counts.", "The d shells of Ba and Dy are wide enough to take in part of the neighbours' states, so their weight in the filled states can be too high.", "These states are calculated without spin–orbit coupling, which would split Ba 5p.", "The remaining notes are on the crystal's structure and ground state.", "Dy is calculated as trivalent, with its 4f electrons held in the core, so their moment and levels are left out. Its PAW file is pslibrary's, regenerated with an added f projector that was set by agreement with VASP.", "The gap in r²SCAN is usually too narrow, but the 4f levels that are left out, above all Pr's and Tb's, can really lie inside a wide gap, and make the real one narrower still."], "structure": {"cell": {"a": 6.512, "c": 5.855}, "sites": [["Ba", "2a", 0, 0, 0], ["Dy", "4h", 0.1731, 0.6731, 0.5], ["Pd", "2d", 0, 0.5, 0], ["O", "2b", 0, 0, 0.5], ["O", "8k", 0.3591, 0.8591, 0.259]], "relaxed_in": "r²SCAN", "starting_structure": "a measured one from the Crystallography Open Database"}, "values": {"filled_shells": {"Ba 5p": {"electrons_per_atom": 5.9, "centre_eV": -11.45, "lower_mark_eV": -11.6, "upper_mark_eV": -10.2}, "Dy 5d": {"electrons_per_atom": 1.3, "centre_eV": -3.07, "lower_mark_eV": -5.2, "upper_mark_eV": -1.1}, "Pd 4d": {"electrons_per_atom": 8.6, "centre_eV": -2.46, "lower_mark_eV": -5.2, "upper_mark_eV": -0.3}, "O 2p": {"electrons_per_atom": 5.0, "centre_eV": -2.58, "lower_mark_eV": -4.9, "upper_mark_eV": -0.6}}, "shares_within_0.3_eV_of_the_valence_band_top_percent": {"O 2p": 61, "Pd 4d": 34, "Dy 5d": 1, "Ba 5d": 1, "the rest": 2}, "shares_within_0.3_eV_of_the_conduction_band_bottom_percent": {"Pd 4d": 47, "O 2p": 36, "Dy 5d": 7, "the rest": 10}, "shares_of_the_highest_filled_state_percent": {"O 2p": 73, "Pd 4d": 23, "Ba 5d": 2, "Dy 5d": 1, "the rest": 1}, "shares_of_the_lowest_empty_state_percent": {"Pd 4d": 46, "O 2p": 33, "Dy 5d": 9, "Ba 5d": 1, "the rest": 11}}, "ground_state": {"method": "r²SCAN", "program": "our DFT code", "energy_above_hull_meV_per_atom": 0, "magnetic_order_without_4f_moments": "none"}, "notes_on_the_results": {"notes": ["The highest energy at which Ba 5p holds most of the states is −11.07 eV, and the next band begins 5.40 eV above that."]}, "run_times": {"this_property": ["Our DFT code, r²SCAN single point with density of states, 2 runs (18 atoms, 80 k-points, 810-point k-mesh for the density of states): 21 to 34 s each on 16 vCPUs (AMD EPYC).", "Of these, the runs added for the analysis of the shells (methods run: r²SCAN) used 9.1 vCPU-minutes.", "Of these, the runs added for the analysis of the band edges (methods run: r²SCAN) used 5.6 vCPU-minutes.", "A calculation may also rest on runs that weren't added for it."]}}